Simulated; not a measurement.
{"material": "amorphous As₃₅Sb₁₂Te₅₃", "family": "selector and phase-change alloys", "design": {"base": "Te", "second": "As", "second_percent": 35, "third": "Sb", "third_percent": 12, "fourth": null, "fourth_percent": 0}, "nominal_atomic_percent": {"As": 35.0, "Sb": 12.0, "Te": 53.0}, "method": "One cell of this glass, which learned potentials quenched from the melt and DFT then relaxed. One cell's values scatter about the glass's. The melts were cooled under a load, which was chosen to bring six trial glasses near their measured densities. So fast a quench leaves more disorder than a real glass has, and the composition may really crystallise or unmix. VASP then calculated the cells in r²SCAN+rVV10 at one k-point, without spin. A cell counts as relaxed if no force is over 0.15 eV/Å. A learned potential proposes how the ions follow a strain or a field, and directions in which it slides are pinned. That can leave one cell's modulus a fifth too high. The moduli are Voigt's averages, an upper bound. Neighbours are counted within 0.4 Å of the sum of their covalent radii but not across four-membered rings, and their means are over the atoms. The mean bond length averages each kind of bond's median. The formation energy is from the elements' crystals and molecules, whose runs had their own cutoff and k-meshes, with no correction. The electrons' responses are plain r²SCAN's. The spectrum is of independent electrons on a finer mesh, with the empty bands raised by HSE06's shift. Tauc's line is fitted where α is 100,000 to 400,000 per cm. The index is at 1550 nm, from that spectrum alone. The index leaves out the defects' absorption, below the Tauc gap or under 0.25 eV in r²SCAN. A nearly gapless cell's index can be a fifth from the others'.", "check_against_measurements": {"summary": "Against measurements on chalcogenide films and glasses, this method's mean error, and its root-mean-square error in a change, were: density 3% low and 4% (32 cases, and 1 with no value); Young's modulus 14% low and 20% (32 cases); index 7% high and 11% (18 cases); dielectric constant κ 4% high and 24% (8 cases, and 2 with no value); Tauc gap 22% low and 29% (27 cases). Over amorphous materials of all sorts, they were 1% high and 2% for 50 bond lengths, and 1% high and 13% for 53 coordination numbers. Between like materials the Tauc gap did no better than predicting no change. There were too few cases to judge dielectric constant κ. No formation energy or thermal conductivity was compared.", "properties": {"density": {"bar": "met", "least_change_taken_as_resolved": "10%"}, "Young's modulus": {"bar": "missed, with an error in a change of 20%, against a bar of 13% and 44% for predicting no change", "least_change_taken_as_resolved": "22%"}, "refractive index": {"bar": "missed, with an error in a change of 11%, against a bar of 3.5% and 22% for predicting no change", "least_change_taken_as_resolved": "13%"}, "mean bond length": {"bar": "missed, with an error in a change of 2.7% among films, against a bar of 2% and 22% for predicting no change", "least_change_taken_as_resolved": "4%"}, "mean coordination number": {"bar": "missed, with an error in a change of 13% (15% among films), against a bar of 10% and 69% for predicting no change", "least_change_taken_as_resolved": "17%"}}, "failed": {"Tauc gap, between like materials": "an error in a change of 29%, against a bar of 9% and 24% for predicting no change"}}, "atoms_in_the_cell": {"As": 36, "Sb": 12, "Te": 54}, "density_g_per_cm3": 5.563, "youngs_modulus_gpa": 21.498, "mean_coordination": 2.608, "mean_bond_length_angstrom": 2.72, "formation_energy_ev_per_atom": 0.094, "refractive_index": 4.765, "tauc_gap_ev": 0.655, "bulk_modulus_gpa": 16.503, "shear_modulus_gpa": 8.379, "hse06_gap_between_levels_at_gamma_ev": 0.862, "failures": ["It gave no response to a field. Its Born charges missed their sum rule by over 0.1 e an atom, as a stalled run's can, and it is left out."], "structure_from_the_learned_potential": {"cubic_cell_side_angstrom": 14.715, "positions_angstrom": {"As": [[11.766, 4.929, 14.305], [7.971, 14.158, 13.952], [5.511, 0.059, 13.978], [10.624, 4.399, 5.887], [2.557, 12.982, 0.557], [0.025, 5.994, 7.043], [3.962, 11.237, 7.333], [2.073, 14.28, 2.591], [1.777, 12.455, 9.627], [13.797, 3.778, 7.612], [10.041, 13.965, 7.195], [1.124, 10.254, 12.852], [5.011, 12.978, 0.89], [2.93, 2.421, 11.389], [13.25, 12.667, 7.289], [5.568, 11.221, 13.956], [3.227, 12.834, 4.216], [9.145, 2.616, 6.756], [4.966, 13.759, 11.726], [9.817, 0.787, 5.243], [7.941, 9.608, 8.496], [5.919, 4.817, 10.924], [2.16, 13.814, 6.215], [1.105, 4.764, 4.071], [11.262, 5.419, 8.122], [12.808, 3.378, 5.359], [3.438, 4.743, 10.663], [8.501, 7.784, 10.142], [12.318, 0.949, 5.349], [8.289, 7.347, 13.894], [0.732, 10.328, 10.404], [11.011, 1.89, 12.104], [9.975, 9.49, 7.093], [9.494, 11.229, 5.392], [7.974, 11.685, 14.161], [8.415, 14.365, 11.01]], "Sb": [[1.498, 2.501, 7.796], [8.027, 3.428, 14.456], [0.916, 7.124, 1.113], [11.116, 2.325, 0.1], [13.891, 10.74, 1.124], [13.39, 8.928, 8.986], [10.964, 5.808, 2.012], [2.801, 8.628, 9.795], [8.756, 9.574, 3.358], [3.431, 3.332, 4.1], [11.124, 10.14, 12.388], [11.136, 14.139, 10.974]], "Te": [[13.695, 1.248, 13.911], [3.199, 4.681, 6.939], [9.746, 5.383, 12.673], [2.468, 5.945, 12.872], [6.52, 8.199, 6.724], [6.185, 14.171, 5.214], [12.413, 7.287, 6.548], [13.868, 8.251, 2.986], [5.742, 3.822, 7.638], [14.373, 14.04, 9.304], [6.473, 1.949, 1.84], [10.253, 3.263, 2.93], [12.484, 3.508, 10.697], [0.395, 10.834, 6.995], [0.032, 4.445, 1.659], [14.345, 13.356, 3.042], [8.157, 5.952, 1.44], [11.361, 1.094, 8.544], [6.318, 11.377, 5.999], [14.666, 3.426, 12.555], [3.302, 8.587, 12.866], [8.707, 5.701, 8.547], [3.089, 8.761, 6.903], [11.46, 11.25, 8.775], [8.503, 2.304, 11.327], [3.959, 3.903, 1.253], [8.451, 10.956, 11.654], [11.266, 13.251, 14.006], [5.961, 10.04, 3.218], [4.761, 10.829, 9.813], [4.958, 5.833, 3.736], [11.961, 10.763, 4.626], [10.345, 8.763, 0.033], [4.401, 0.045, 7.237], [5.817, 7.386, 10.434], [13.938, 8.618, 13.672], [11.251, 11.817, 2.052], [2.322, 13.611, 11.969], [5.887, 8.952, 0.597], [13.95, 12.573, 13.465], [1.553, 10.766, 4.085], [8.447, 14.591, 1.831], [5.794, 4.944, 13.537], [7.73, 14.095, 8.47], [11.533, 7.765, 10.803], [0.373, 6.487, 9.607], [8.715, 7.374, 5.178], [2.364, 10.448, 1.332], [5.218, 1.423, 10.592], [6.988, 3.261, 5.143], [12.814, 1.012, 2.739], [2.417, 7.057, 3.752], [2.659, 2.174, 14.083], [1.112, 1.37, 5.25]]}}, "structure_relaxed_by_dft": {"cubic_cell_side_angstrom": 14.885, "positions_angstrom": {"As": [[11.971, 5.084, 14.522], [7.764, 14.45, 14.047], [5.272, 14.87, 14.208], [10.838, 4.388, 5.917], [2.576, 12.732, 0.572], [0.129, 5.953, 7.209], [4.113, 11.439, 7.467], [2.171, 14.248, 2.481], [1.673, 12.574, 9.723], [14.09, 3.705, 7.786], [10.127, 14.083, 7.321], [1.1, 10.346, 13.018], [5.022, 12.972, 0.904], [2.882, 2.581, 11.508], [13.279, 12.751, 7.344], [5.696, 11.305, 14.083], [3.261, 12.839, 4.245], [9.308, 2.616, 6.792], [4.846, 13.955, 11.868], [10.013, 0.768, 5.327], [8.085, 9.702, 8.537], [5.955, 4.918, 11.014], [2.216, 13.878, 6.242], [0.956, 4.783, 4.039], [11.423, 5.397, 8.203], [13.056, 3.326, 5.49], [3.43, 4.968, 10.841], [8.65, 7.892, 10.278], [12.535, 0.889, 5.459], [8.507, 7.394, 14.038], [0.74, 10.419, 10.57], [11.049, 1.909, 12.296], [10.153, 9.571, 7.125], [9.645, 11.306, 5.401], [8.071, 11.976, 14.284], [8.371, 14.635, 11.109]], "Sb": [[1.562, 2.331, 7.856], [8.118, 3.471, 14.451], [1.004, 7.382, 1.182], [11.274, 2.476, 0.153], [13.984, 11.08, 1.119], [13.605, 9.03, 9.069], [11.099, 5.959, 2.024], [2.879, 8.826, 9.91], [8.917, 9.628, 3.392], [3.328, 3.366, 4.026], [11.26, 10.212, 12.545], [11.052, 14.287, 11.167]], "Te": [[13.816, 1.469, 13.892], [3.398, 4.501, 7.145], [9.946, 5.472, 12.84], [2.62, 6.028, 13.166], [6.699, 8.254, 6.807], [6.239, 14.327, 5.242], [12.666, 7.26, 6.685], [14.171, 8.254, 3.229], [5.859, 3.488, 7.761], [14.396, 14.094, 9.401], [6.515, 2.106, 1.754], [10.624, 3.327, 2.976], [12.363, 3.552, 10.741], [0.292, 10.985, 7.11], [0.087, 4.605, 1.549], [14.583, 13.482, 3.04], [8.287, 5.989, 1.405], [11.458, 0.993, 8.715], [6.453, 11.552, 6.082], [14.616, 3.688, 12.482], [3.314, 8.773, 13.125], [8.897, 5.798, 8.691], [3.124, 9.01, 7.03], [11.536, 11.262, 8.842], [8.578, 2.401, 11.41], [4.141, 4.223, 1.368], [8.608, 11.133, 11.825], [11.295, 13.679, 14.296], [6.148, 10.164, 3.213], [4.874, 10.984, 9.929], [4.909, 5.806, 3.795], [12.129, 10.827, 4.596], [10.518, 8.852, 0.038], [4.427, 0.08, 7.233], [5.946, 7.455, 10.43], [14.174, 8.646, 13.86], [11.408, 11.994, 2.032], [2.218, 13.889, 12.017], [6.123, 9.069, 0.596], [13.866, 12.742, 13.677], [1.498, 10.834, 4.178], [8.409, 14.806, 1.708], [5.972, 5.123, 13.635], [7.793, 14.42, 8.547], [11.64, 7.908, 10.907], [0.469, 6.572, 9.74], [8.758, 7.397, 5.163], [2.661, 10.288, 1.669], [5.193, 1.489, 10.861], [7.184, 3.214, 5.231], [13.054, 1.003, 2.845], [2.264, 7.09, 3.972], [2.549, 2.672, 14.129], [1.07, 1.245, 5.314]]}}, "run_times": ["melt and quench on a learned NEP in LAMMPS, and an anneal on PET-MAD-S 1.6, 6 runs (98 to 102 atoms): 715 to 1,155 s each on 4 vCPUs (AMD EPYC, Intel Xeon).", "r²SCAN+rVV10 relaxation in VASP, 6 runs (98 to 102 atoms): 852 to 2,938 s each on 16 vCPUs (AMD EPYC).", "r²SCAN response to a field in VASP, with no result, 2 runs: 96 to 8,894 s each on 16 vCPUs (AMD EPYC).", "r²SCAN+rVV10 elastic constants in VASP, 6 runs (98 to 102 atoms): 843 to 1,564 s each on 16 vCPUs (AMD EPYC, Intel Xeon).", "HSE06 levels in VASP, 4 runs (98 to 102 atoms): 162 to 240 s each on 16 vCPUs (AMD EPYC, Intel Xeon).", "r²SCAN optical spectrum in VASP, 4 runs (98 to 102 atoms): 350 to 995 s each on 16 vCPUs (AMD EPYC, Intel Xeon).", "r²SCAN response to a field in VASP, 2 runs (102 atoms): 2,771 to 9,732 s each on 16 vCPUs (AMD EPYC, Intel Xeon).", "r²SCAN+rVV10 force constants in VASP (102 atoms): 858 s on 16 vCPUs (AMD EPYC)."]}